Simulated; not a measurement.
{"formula": "KBePO4", "space_group": "Pna2_1", "property": "electric field gradients and quadrupole couplings", "method": {"name": "r²SCAN", "program": "dft", "known_error": "In our tests on 74 crystals, 83 quadrupole couplings of various elements lay typically 10% from the measured ones, and within 25% four times in five, though small ones can be far off."}, "notes": ["The gradients are for atoms at rest. Vzz is the tensor's principal value of largest size. A coupling is the size of eQVzz/h, for the isotope's tabulated quadrupole moment Q (Stone, IAEA, INDC(NDS)-0833, 2021). A site's number counts its element's sites in the structure's order.", "The remaining notes are on the crystal's structure and ground state.", "The gap in r²SCAN is typically 20 to 30% too narrow, by our tests."], "values": {"sites": {"K": {"Vzz_1e21_V_per_m2": 2.01, "asymmetry": 0.71, "Vzz_axis": "at 76° to its shortest bond (to O)", "isotope": "39K", "quadrupole_coupling_size_MHz": 2.94, "highest_NQR_line_MHz": 1.59}, "Be": {"Vzz_1e21_V_per_m2": 0.093, "asymmetry": 0.38, "isotope": "9Be", "quadrupole_coupling_size_MHz": 0.119, "highest_NQR_line_MHz": 0.061}, "P": {"Vzz_1e21_V_per_m2": 0.49, "asymmetry": 0.29}, "O1": {"Vzz_1e21_V_per_m2": 10.1, "asymmetry": 0.05, "isotope": "17O", "quadrupole_coupling_size_MHz": 6.27, "highest_NQR_line_MHz": 1.88}, "O2": {"Vzz_1e21_V_per_m2": 9.64, "asymmetry": 0.17, "isotope": "17O", "quadrupole_coupling_size_MHz": 5.97, "highest_NQR_line_MHz": 1.78}, "O3": {"Vzz_1e21_V_per_m2": 9.1, "asymmetry": 0.2, "isotope": "17O", "quadrupole_coupling_size_MHz": 5.63, "highest_NQR_line_MHz": 1.68}, "O4": {"Vzz_1e21_V_per_m2": 9.22, "asymmetry": 0.18, "isotope": "17O", "quadrupole_coupling_size_MHz": 5.71, "highest_NQR_line_MHz": 1.7}}}, "structure": {"cell": {"a": 8.342, "b": 8.503, "c": 4.93}, "sites": [["K", "4a", 0.0019, 0.2133, 0], ["Be", "4a", 0.1836, 0.4113, 0.5112], ["P", "4a", 0.191, 0.5813, 0.0126], ["O", "4a", 0.009, 0.5914, 0.0126], ["O", "4a", 0.241, 0.2388, 0.6096], ["O", "4a", 0.2474, 0.043, 0.2255], ["O", "4a", 0.2486, 0.4513, 0.2085]], "relaxed_in": "r²SCAN", "starting_structure": "a measured one from the Crystallography Open Database"}, "ground_state": {"method": "r²SCAN", "program": "dft", "energy_above_hull_meV_per_atom": 0, "magnetic_order": "none"}, "run_times": {"this_property": ["r²SCAN single point with electric field gradients (28 atoms, 128 k-points): 13 s on 16 vCPUs (AMD EPYC)."]}}